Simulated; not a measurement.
{"material": "amorphous SiO₂/largely crystalline HfO₂ with an oxide layer of 50% Pa and 50% Ta, at 3.6×10¹⁴ cations/cm²", "family": "thinner and thicker dipole layers between amorphous silica and largely crystalline hafnia", "design": {"dopant": "Ta", "codopant": "Pa", "share": 50, "cations": 4}, "added_cations_1e14_per_cm2": {"Pa": 1.81, "Ta": 1.81}, "method": "Learned potentials made this structure. NEP89 quenched the two films, and PET-MAD relaxed them, and then, with every mass set to 25 u, melted the middle of the stack at 5000 K, held it at 3200 K for 4.5 ps, cooled it to 1400 K in 9 ps and then to 100 K, and relaxed it. r²SCAN at 500 eV (PAW, Γ point, dipole correction) then relaxed it for up to 12 steps, towards 0.12 eV/Å. Atoms tagged 0 stayed where the potentials put them, and those tagged 2 moved as one body. The undoped stacks' and crystalline oxides' values were calculated beforehand in the DFT code, with the same PAW files. A threshold shift is the vacuum step of a blank, which is the same stack with a layer of HfO₂, less this stack's. The blank's layer has as many cations as this one. What HSE06 adds to the blank is taken from a blank with eight. No cell was tested for whether bonds still join the silica to the hafnia.", "check_against_measurements": "At this dose the method failed its check. With La, Al and Y, mean shifts from the blank were 0.165 V off, where predicting no shift gives 0.166, though the three came out in the measured order. From the stack with no layer, which wasn't the check's zero, they were 0.05 V off. The measured values were interpolated or scaled from other doses, and the other elements and quantities are unchecked at this one. No measured shift was compared for Pa. Measured with Ta alone, in other stacks: about +0.1 V from a cap of unknown dose (Sato et al., VLSI Symposium 2008).", "limits": "There is no silicon channel, gate metal or fixed charge, and the layer was put at the interface by hand. The potentials have no explicit long-range electrostatics. PET-MAD's energies favour large dipoles more than r²SCAN's do, so it probably exaggerates differences between layers. The slab's free faces can set its gap. The melt's height is fixed by an assumed volume for each oxide, which the added thickness mostly repeats.", "note": "This is one small glass. Its step scatters from glass to glass by 0.6 to 1.2 V, depending on the layer, so only the mean of many is a prediction. A state's shares are as the DFT code divides it among the atoms, and another division would give other shares.", "zero_of_the_shifts": "The blank only adds HfO₂ to HfO₂, which should shift nothing, yet its vacuum step lies 0.21 ± 0.05 V from that of the stack with no layer, for an unknown cause. So the zero of these shifts is unsure by about that much, and those from the blank were mostly more negative than the measured ones.", "threshold_shift_of_all_cells_V": {"mean": -0.216, "standard_error": 0.064, "cells": 125, "mean_from_the_stack_with_no_layer": -0.003}, "r2SCAN": {"vacuum_step_hafnia_less_silica_eV": -1.54, "slab_gap_eV": 3.372, "highest_filled_state_shares": {"Si": 0.01, "O": 0.93, "Hf": 0.03, "Ta": 0.0, "Pa": 0.02}, "lowest_empty_state_shares": {"Si": 0.0, "O": 0.11, "Hf": 0.02, "Ta": 0.0, "Pa": 0.87}, "threshold_shift_V": 0.308, "largest_force_left_eV_per_angstrom": 0.038, "dopants": {"Pa": {"effective_coordination_number": 4.91, "oxygen_bond_angstrom": 2.153, "share_of_its_oxygens_on_Si": 0.0, "share_of_its_oxygens_on_Hf": 1.0}, "Ta": {"effective_coordination_number": 5.43, "oxygen_bond_angstrom": 1.966, "share_of_its_oxygens_on_Si": 0.1, "share_of_its_oxygens_on_Hf": 0.9}}, "Si_O_Si_bridges": 46, "oxygens_on_one_Si": 4, "O_O_bonds": 0}, "structure_from_the_learned_potentials": {"cell_angstrom": [10.5, 10.5, 28.0], "elements": "Si Si O O Si O Si O Si Si O O O O O O Si O O Si O O Si O O O O O Si O O O O Si O O Si Si O O Si O Si Si O O Si Si O O O O O O Si O O O O O O O Si O O Si O Si Si O O Si O O O Hf Hf O Hf Hf O Hf Hf O O O O O O Hf O O O O O O O O O Hf Hf O O O Hf Hf O O O Hf O O O O Hf O Hf O O Hf Hf O Hf Hf Hf Hf O O O O O Hf O Hf O O O O O Hf O O O Hf O O Ta O O O O O Pa O Ta O Pa O", "tags": "10101111000111100010000110110000000110011110001110101001110001100001000111221222111212212211122122212112111212222121112212112121112222112121112211111111111111", "positions_angstrom": [[0.163, 3.503, 12.047], [3.743, 7.962, 6.061], [6.668, 6.605, 13.18], [6.683, 7.696, 7.956], [9.959, 6.219, 11.572], [1.373, 8.054, 9.277], [6.186, 9.511, 11.831], [2.708, 5.635, 9.125], [7.82, 4.75, 7.114], [2.595, 2.684, 7.39], [5.491, 1.182, 6.227], [2.757, 0.354, 12.466], [6.306, 4.282, 11.891], [5.517, 0.313, 12.603], [7.826, 9.333, 12.294], [7.615, 5.301, 8.632], [2.109, 6.927, 8.37], [10.08, 1.79, 8.226], [6.425, 6.55, 10.463], [6.416, 6.373, 8.84], [4.412, 10.348, 8.189], [3.906, 3.559, 7.709], [4.159, 0.345, 6.653], [9.514, 7.697, 18.0], [6.227, 9.873, 10.228], [9.396, 4.462, 6.95], [4.254, 2.658, 12.509], [4.27, 1.077, 10.448], [6.806, 7.455, 6.344], [1.114, 6.364, 7.238], [6.284, 1.548, 8.723], [2.072, 2.208, 8.826], [2.573, 7.153, 5.208], [4.028, 4.717, 8.83], [5.128, 5.672, 8.177], [10.449, 3.136, 10.452], [10.252, 8.06, 9.38], [6.64, 1.864, 7.158], [7.368, 5.939, 6.088], [4.04, 5.346, 12.538], [1.226, 0.749, 12.048], [9.536, 3.415, 13.205], [9.423, 9.176, 11.927], [9.496, 8.738, 6.416], [3.752, 9.564, 5.761], [1.523, 3.654, 6.717], [4.189, 1.098, 12.066], [0.601, 1.982, 9.473], [4.363, 4.027, 10.232], [0.493, 5.216, 5.021], [9.978, 6.592, 10.006], [6.892, 3.44, 6.881], [1.159, 2.305, 12.543], [9.544, 8.254, 7.977], [1.056, 6.641, 5.646], [0.565, 5.113, 12.03], [9.605, 9.2, 10.327], [0.904, 0.726, 10.457], [3.296, 7.754, 7.625], [2.926, 1.389, 6.499], [8.011, 1.134, 6.761], [2.746, 9.12, 16.216], [4.691, 4.07, 11.823], [10.473, 7.84, 5.463], [5.292, 7.533, 5.728], [9.605, 1.288, 6.732], [10.063, 10.273, 6.351], [5.313, 0.436, 9.402], [0.107, 3.94, 6.013], [7.954, 8.522, 5.874], [10.096, 2.412, 5.624], [6.962, 5.758, 11.823], [8.801, 2.41, 19.354], [7.036, 9.226, 19.289], [1.875, 4.003, 21.162], [8.594, 0.501, 22.544], [7.284, 7.372, 15.063], [4.593, 7.507, 20.969], [3.348, 0.504, 22.554], [6.008, 2.253, 21.444], [5.389, 8.558, 14.69], [8.818, 0.229, 15.946], [2.672, 7.981, 17.853], [9.845, 4.006, 20.958], [9.397, 0.422, 17.898], [9.844, 0.504, 20.962], [4.644, 2.257, 22.92], [4.917, 1.339, 15.424], [4.593, 0.507, 20.966], [0.761, 5.754, 21.444], [10.465, 9.782, 15.348], [5.864, 3.963, 17.331], [8.382, 3.228, 17.144], [9.842, 7.505, 20.959], [1.874, 7.506, 21.164], [10.245, 2.041, 16.034], [9.892, 2.256, 22.918], [7.452, 9.255, 22.968], [7.451, 5.75, 22.973], [4.468, 7.041, 13.499], [6.008, 9.254, 21.446], [3.407, 2.594, 18.819], [6.31, 2.175, 19.405], [2.201, 2.254, 22.979], [10.341, 5.883, 17.667], [7.634, 0.65, 19.013], [3.403, 5.724, 18.072], [2.202, 9.254, 22.978], [0.025, 10.218, 12.612], [3.346, 7.504, 22.556], [7.123, 0.503, 21.152], [4.594, 4.011, 20.968], [1.873, 0.504, 21.166], [1.016, 1.811, 19.263], [0.761, 2.253, 21.447], [6.918, 0.839, 17.13], [6.403, 2.509, 15.959], [0.818, 3.892, 17.794], [9.893, 9.25, 22.918], [8.597, 7.5, 22.545], [7.315, 3.928, 18.832], [7.45, 2.251, 22.967], [2.986, 0.732, 19.29], [5.246, 5.946, 17.237], [0.76, 9.253, 21.447], [7.85, 7.336, 18.898], [7.124, 4.004, 21.154], [9.964, 4.961, 15.817], [7.111, 6.859, 17.024], [4.671, 7.95, 17.581], [7.12, 7.502, 21.16], [3.346, 4.004, 22.555], [9.892, 5.751, 22.915], [8.596, 4.001, 22.543], [8.746, 5.395, 18.853], [1.057, 5.843, 19.347], [4.643, 5.754, 22.93], [7.975, 1.686, 14.877], [2.2, 5.754, 22.975], [2.424, 4.269, 18.969], [1.319, 6.966, 16.702], [4.362, 0.099, 18.071], [4.645, 9.256, 22.924], [6.006, 5.751, 21.451], [8.547, 5.534, 11.816], [9.264, 7.305, 14.85], [9.074, 3.516, 15.06], [10.071, 7.687, 12.361], [7.314, 4.116, 14.939], [5.127, 8.334, 12.085], [2.499, 7.504, 13.803], [7.552, 9.248, 15.669], [0.798, 8.035, 14.815], [6.268, 5.769, 19.274], [10.145, 2.303, 17.97], [2.024, 9.391, 19.112], [4.956, 9.856, 16.244], [5.131, 6.144, 15.292]]}, "structure_after_r2SCAN": {"cell_angstrom": [10.5, 10.5, 28.0], "elements": "Si Si O O Si O Si O Si Si O O O O O O Si O O Si O O Si O O O O O Si O O O O Si O O Si Si O O Si O Si Si O O Si Si O O O O O O Si O O O O O O O Si O O Si O Si Si O O Si O O O Hf Hf O Hf Hf O Hf Hf O O O O O O Hf O O O O O O O O O Hf Hf O O O Hf Hf O O O Hf O O O O Hf O Hf O O Hf Hf O Hf Hf Hf Hf O O O O O Hf O Hf O O O O O Hf O O O Hf O O Ta O O O O O Pa O Ta O Pa O", "tags": "10101111000111100010000110110000000110011110001110101001110001100001000111221222111212212211122122212112111212222121112212112121112222112121112211111111111111", "positions_angstrom": [[0.01, 3.478, 12.046], [3.743, 7.962, 6.061], [6.45, 6.564, 13.249], [6.683, 7.696, 7.956], [9.87, 6.228, 11.603], [1.347, 8.02, 9.299], [6.123, 9.516, 11.825], [2.711, 5.637, 9.128], [7.82, 4.75, 7.114], [2.595, 2.684, 7.39], [5.491, 1.182, 6.227], [2.703, 0.396, 12.455], [6.228, 4.302, 11.879], [5.484, 0.334, 12.596], [7.775, 9.313, 12.301], [7.615, 5.301, 8.632], [2.109, 6.927, 8.37], [10.08, 1.79, 8.226], [6.379, 6.57, 10.464], [6.416, 6.373, 8.84], [4.412, 10.348, 8.189], [3.906, 3.559, 7.709], [4.159, 0.345, 6.653], [8.911, 7.752, 17.83], [6.205, 9.879, 10.23], [9.396, 4.462, 6.95], [4.191, 2.676, 12.508], [4.251, 1.084, 10.447], [6.806, 7.455, 6.344], [1.114, 6.364, 7.238], [6.284, 1.548, 8.723], [2.072, 2.208, 8.826], [2.573, 7.153, 5.208], [4.028, 4.717, 8.83], [5.128, 5.672, 8.177], [10.409, 3.136, 10.437], [10.225, 8.034, 9.389], [6.64, 1.864, 7.158], [7.368, 5.939, 6.088], [3.898, 5.368, 12.367], [1.166, 0.766, 12.049], [9.284, 3.366, 13.103], [9.373, 9.162, 11.913], [9.496, 8.738, 6.416], [3.752, 9.564, 5.761], [1.523, 3.654, 6.717], [4.152, 1.114, 12.063], [0.595, 1.996, 9.468], [4.353, 3.957, 10.19], [0.493, 5.216, 5.021], [9.908, 6.58, 10.031], [6.892, 3.44, 6.881], [1.002, 2.295, 12.589], [9.544, 8.254, 7.977], [1.056, 6.641, 5.646], [0.422, 5.08, 12.072], [9.569, 9.188, 10.32], [0.868, 0.74, 10.46], [3.296, 7.754, 7.625], [2.926, 1.389, 6.499], [8.011, 1.134, 6.761], [2.394, 9.056, 16.153], [4.62, 4.07, 11.778], [10.473, 7.84, 5.463], [5.292, 7.533, 5.728], [9.605, 1.288, 6.732], [10.063, 10.273, 6.351], [5.302, 0.448, 9.403], [0.107, 3.94, 6.013], [7.954, 8.522, 5.874], [10.096, 2.412, 5.624], [6.833, 5.796, 11.858], [8.282, 2.48, 19.23], [6.531, 9.26, 19.127], [1.332, 4.043, 21.015], [8.052, 0.542, 22.397], [7.182, 7.461, 14.989], [4.05, 7.548, 20.822], [2.805, 0.544, 22.406], [5.466, 2.294, 21.296], [5.11, 8.357, 14.771], [8.514, 0.265, 15.853], [2.255, 7.915, 17.845], [9.302, 4.047, 20.811], [8.973, 0.503, 17.816], [9.301, 0.545, 20.815], [4.101, 2.298, 22.773], [4.542, 1.16, 15.292], [4.051, 0.548, 20.819], [0.218, 5.794, 21.297], [10.235, 9.984, 15.3], [5.394, 3.933, 17.153], [7.881, 3.222, 16.993], [9.3, 7.546, 20.812], [1.331, 7.546, 21.017], [9.802, 2.13, 15.922], [9.349, 2.297, 22.771], [6.909, 9.295, 22.821], [6.908, 5.79, 22.826], [4.168, 7.028, 13.429], [5.466, 9.294, 21.299], [2.898, 2.59, 18.573], [5.803, 2.195, 19.267], [1.658, 2.295, 22.832], [9.823, 5.985, 17.505], [7.171, 0.688, 18.904], [2.903, 5.694, 18.003], [1.659, 9.295, 22.831], [-0.0, 10.185, 12.606], [2.803, 7.545, 22.408], [6.58, 0.544, 21.005], [4.051, 4.052, 20.821], [1.331, 0.545, 21.018], [0.515, 1.986, 19.17], [0.218, 2.294, 21.3], [6.466, 0.84, 17.032], [5.953, 2.456, 15.8], [0.292, 3.986, 17.593], [9.35, 9.291, 22.771], [8.055, 7.541, 22.398], [6.797, 3.956, 18.691], [6.908, 2.292, 22.82], [2.534, 0.747, 19.15], [4.691, 5.867, 17.013], [0.217, 9.294, 21.3], [7.255, 7.329, 18.72], [6.581, 4.045, 21.006], [9.3, 5.052, 15.692], [6.592, 6.786, 16.788], [4.248, 7.88, 17.533], [6.578, 7.542, 21.013], [2.803, 4.044, 22.408], [9.35, 5.792, 22.768], [8.054, 4.042, 22.396], [8.236, 5.429, 18.681], [0.539, 5.892, 19.198], [4.1, 5.795, 22.783], [7.582, 1.656, 14.773], [1.658, 5.795, 22.828], [1.859, 4.232, 18.835], [0.87, 7.057, 16.632], [3.917, 0.029, 18.005], [4.102, 9.297, 22.777], [5.464, 5.792, 21.304], [8.425, 5.652, 11.912], [9.134, 7.532, 14.818], [8.602, 3.517, 14.901], [10.028, 7.696, 12.371], [6.818, 4.015, 14.718], [5.06, 8.359, 12.098], [2.25, 7.658, 13.611], [7.194, 9.326, 15.616], [0.686, 8.278, 14.773], [5.75, 5.771, 19.129], [9.63, 2.414, 17.846], [1.555, 9.412, 18.987], [4.675, 9.764, 16.24], [4.228, 5.942, 15.165]]}, "run_times": ["melt and quench of 2 cells with the learned potential PET-MAD, 64 runs (158 atoms): 1,996 to 6,061 s each on 4 vCPUs (AMD EPYC, Intel Xeon).", "r²SCAN relaxation, 128 runs (158 atoms): 222 to 3,724 s each on 16 vCPUs (AMD EPYC, Intel Xeon).", "HSE06 single point, 4 runs (158 atoms): 370 to 707 s each on 16 vCPUs (AMD EPYC, Intel Xeon)."]}